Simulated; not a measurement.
{"formula": "Cs2NaAmCl6", "space_group": "Fm-3m", "property": "relaxed structure and formation energy", "method": {"name": "r²SCAN+rVV10", "program": "dft", "known_error": "On compounds of Pa to Cm in our tests, with or without rVV10, it missed over 50 measured formation enthalpies by 0.07 to 0.08 eV per atom and 147 volumes by 2.2% on average."}, "notes": ["DFT took every step of the relaxation. No distortion of lower symmetry was looked for, except any that an order of spins or orbitals brings, so the crystal may be unstable against one.", "The values with spin–orbit coupling rest on a further run, with no atom moved and the spins started along c. All the others leave it out. With Pa to Cm we haven't tested the coupling's effect on the formation energy against measurement, and it can differ much between functionals and between programs.", "The hull is built from a list of measured and predicted phases of these elements, in the same method. Most of those were relaxed by a learned potential and then loosely by DFT, which in a few left the potential's cell as it was.", "In our tests the cohesive energies of Th to Cm missed by up to 1 eV per atom.", "The density takes Am's mass number as 243.", "Our list of phases has no other structure of this formula, so none was compared.", "Nearly all the compounds of Am from which the hull is built are copies of like elements' compounds, so a missing competing phase is likelier than usual.", "A partly filled 5f shell has several states in r²SCAN, and a calculation can end in one that is up to 0.1 eV per atom above the lowest, with another gap and another ranking of the magnetic orders. In our tests against measurement, r²SCAN bound trivalent americium too weakly, by about 0.8 eV for each Am atom, and tetravalent by 0.4. So it can make americium divalent where it really isn't.", "The moments on americium are the spins alone, without the orbital moment. In trivalent americium, the usual kind, the orbital moment cancels the spin, so americium may really have no moment.", "Americium has no stable isotope, so this crystal is radioactive.", "With spin–orbit coupling a gap in r²SCAN+rVV10 is usually too narrow, so it needn't be nearer the real one than the gap without.", "r²SCAN+rVV10 can choose the wrong magnetic order, or give one to a crystal that really has none."], "caution": "Some of these results are doubtful; see the notes after them.", "structure": {"cell": {"a": 10.763}, "sites": [["Cs", "8c", 0.25, 0.25, 0.25], ["Na", "4a", 0, 0, 0], ["Am", "4b", 0.5, 0.5, 0.5], ["Cl", "24e", 0.2504, 0, 0]], "relaxed_in": "r²SCAN+rVV10", "before_relaxation": {"source": "a guess, made by putting other elements into another crystal's structure, with its cell estimated from like compounds, by learned potentials and a fit to DFT's volumes", "space_group": "Fm-3m", "cell": {"a": 10.834}, "sites": [["Cs", "8c", 0.25, 0.25, 0.25], ["Na", "4a", 0, 0, 0], ["Am", "4b", 0.5, 0.5, 0.5], ["Cl", "24e", 0.2516, 0, 0]]}}, "values": {"formation_energy_eV_per_atom": -2.382, "energy_above_hull_meV_per_atom": 0, "cohesive_energy_eV_per_atom": 3.7, "band_gap_eV": 0.61, "gap_is_direct": false, "least_direct_gap_eV": 0.65, "density_g_per_cm3": 3.97, "volume_Å3_per_atom": 31.17, "magnetic_order": "ferromagnetic", "kind_of_order_is_decided_in_this_method": false, "net_moment_μB_per_formula_unit": 6.0, "formation_energy_with_spin_orbit_eV_per_atom": -2.395, "band_gap_with_spin_orbit_eV": 0.45, "dimensions_of_bonding": 3, "is_polar": false, "nearest_neighbours_Å": {"Am–Cl": 2.69, "Na–Cl": 2.7, "Cs–Cl": 3.81}, "neighbours": {"Cs": "12 Cl at 3.81 Å [CsCl₁₂ cuboctahedron]", "Na": "6 Cl at 2.70 Å [NaCl₆ octahedron]", "Am": "6 Cl at 2.69 Å [AmCl₆ octahedron]", "Cl": "1 Am at 2.69 Å, 1 Na at 2.70 Å and 4 Cs at 3.81 Å"}, "lowest_mixture_of_other_formulas": [{"formula": "Cs2AmCl5", "space_group": "Pnma", "share_of_atoms": 0.8, "formation_energy_eV_per_atom": -2.434, "structure_is_by_analogy": true}, {"formula": "NaCl", "space_group": "Fm-3m", "share_of_atoms": 0.2, "formation_energy_eV_per_atom": -2.147, "structure_is_from": "the Materials Project"}], "energy_above_that_mixture_meV_per_atom": -5}, "measured": ["Measured: formation enthalpy -2.4002 eV/atom (single crystal, 298.15 K).", "Measured: formation enthalpy -2315.8 kJ/mol (single crystal, 298.15 K).", "Measured: formation enthalpy -2315.8 kJ/mol, or -2.4002 eV/atom (single crystal, 298.15 K)."], "notes_on_the_results": {"notes": ["Through its 6 Cl, Na shares corners with 6 Am. Through its 6 Cl, Am shares corners with 6 Na. That count leaves out Cs.", "The formation energy is relative to bcc Cs, bcc Na, double hcp Am (antiferromagnetic in r²SCAN+rVV10, unlike the real metal) and Cl₂ molecules.", "The relaxed crystal is itself among the listed phases, one built by analogy with a form of Cs₂NaUCl₆.", "The magnetic order is undecided, since the lowest states are too close to rank with confidence.", "A distortion to a lower symmetry strains the crystal by up to 0.9% and shifts atoms by up to 0.02 Å, which is averaged out in the structure that is given.", "The band gap is indirect, from Γ to L. Both edges of the gap belong to the majority spin. The least direct gap within one spin lies at L. r²SCAN puts the filled 5f levels of americium too high and the empty ones too low, so the real gap may be much wider than r²SCAN's, as it was by 1.5 to 2 eV in our tests of three dioxides.", "Spin–orbit coupling changes the gap by at most a third, and on average narrows the direct gaps by under a third of the least one, so the bands are taken not to be inverted by it."]}, "run_times": {"relaxation_and_ground_state": ["r²SCAN+rVV10 single point, 11 runs (10 atoms, spin-polarised): from 23 s (3×3×3 k-mesh) to 53 s (5×5×5 k-mesh) on 4 vCPUs (Intel Xeon), summing to 5.7 min.", "r²SCAN+rVV10 single point, 8 runs (spin-polarised): from 15 s (20 atoms, 32 k-points, light settings) to 38 s (20 atoms, 64 k-points) on 16 vCPUs, summing to 3.4 min.", "r²SCAN+rVV10 relaxation, 6 runs (spin-polarised): from 41 s (10 atoms, 5×5×5 k-mesh, 6 steps) to 1.9 min (20 atoms, 150 k-points, 5 steps) on 16 vCPUs (Intel Xeon), summing to 7.0 min.", "r²SCAN+rVV10 single point with band energies, 3 runs (10 atoms, 5×5×5 k-mesh, spin-polarised): from 16 s (bands at 14 k-points) to 33 s (bands at 7 k-points) on 16 vCPUs (Intel Xeon), summing to 70 s.", "r²SCAN+rVV10 single point with band energies (10 atoms, 50 k-points, bands at 13 k-points, spin-polarised): 45 s on 4 vCPUs (Intel Xeon).", "r²SCAN+rVV10+SOC single point with band energies, 2 runs (10 atoms, 50 k-points): 2.4 min (bands at 13 k-points) and 4.7 min (with a search for the band edges over many further k-points) on 16 vCPUs (Intel Xeon).", "Together these used 5.4 vCPU-hours."]}}